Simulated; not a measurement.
{"formula": "Nb3MoTe8", "space_group": "Pm", "property": "relaxed structure and formation energy", "method": {"name": "r²SCAN+rVV10", "program": "dft", "known_error": "On layered crystals in our tests, it missed measured formation enthalpies by 0.08 eV per atom and volumes by 1.9% on average. Its competing phases and elements may have used any of our builds. Put on one zero, their energies agreed within 0.13 meV per atom in nine of ten, but about one magnetic run in fifty ended in another state."}, "notes": ["A learned potential took the relaxation's first steps, and DFT finished it. No distortion of lower symmetry was looked for, except any that an order of spins or orbitals brings, so the crystal may be unstable against one.", "The values with spin–orbit coupling rest on a further run, with no atom moved and the spins started along c. All the others leave it out.", "The hull is built from a list of measured and predicted phases of these elements, in the same method. Most of those were relaxed by a learned potential and then loosely by DFT, which in a few left the potential's cell as it was.", "In our tests the cohesive energies of 22 transition metals missed by 0.4 eV per atom on average, and a compound carries its elements' errors in proportion.", "A label such as Nb1 counts that element's sites, in the structure's order.", "The formation energy is relative to bcc Nb, bcc Mo and trigonal Te.", "Our list of phases has no other structure of this formula, so none was compared.", "r²SCAN+rVV10 can give a metal moments that are too large, or that the real one lacks, and can choose the wrong order."], "caution": "Some of these results are doubtful; see the notes after them.", "structure": {"cell": {"a": 6.337, "b": 3.665, "c": 14.031, "beta": 98.65}, "sites": [["Nb", "1a", 0, 0, 0], ["Nb", "1a", 0.4893, 0, 0.4995], ["Nb", "1b", -0.0142, 0.5, 0.4998], ["Mo", "1b", 0.4744, 0.5, 1.0004], ["Te", "1a", 0.1101, 0, 0.3685], ["Te", "1a", 0.1981, 0, 0.6314], ["Te", "1a", 0.609, 0, 0.8756], ["Te", "1a", 0.6924, 0, 0.1253], ["Te", "1b", 0.1137, 0.5, 0.8673], ["Te", "1b", 0.2016, 0.5, 0.1336], ["Te", "1b", 0.6107, 0.5, 0.3671], ["Te", "1b", 0.6986, 0.5, 0.633]], "relaxed_in": "r²SCAN+rVV10", "before_relaxation": {"source": "a guess, made by putting other elements into another crystal's structure, and relaxing or resizing it with learned potentials", "space_group": "Pm", "cell": {"a": 6.37, "b": 3.657, "c": 14.515, "beta": 98.56}, "sites": [["Nb", "1a", 0, 0, 0], ["Nb", "1a", 0.5001, 0, 0.4995], ["Nb", "1b", 0.0006, 0.5, 0.4994], ["Mo", "1b", 0.4983, 0.5, 0.9999], ["Te", "1a", 0.1244, 0, 0.3709], ["Te", "1a", 0.2114, 0, 0.6284], ["Te", "1a", 0.6197, 0, 0.8761], ["Te", "1a", 0.7035, 0, 0.124], ["Te", "1b", 0.1284, 0.5, 0.8735], ["Te", "1b", 0.2145, 0.5, 0.1268], ["Te", "1b", 0.6245, 0.5, 0.3712], ["Te", "1b", 0.7116, 0.5, 0.6285]]}}, "values": {"formation_energy_eV_per_atom": -0.477, "energy_above_hull_meV_per_atom": 10, "cohesive_energy_eV_per_atom": 4.34, "band_gap_eV": 0.0, "states_at_fermi_level_per_eV_per_atom": 0.23, "unenhanced_sommerfeld_coefficient_mJ_per_K2_per_mol_of_atoms": 0.54, "density_g_per_cm3": 7.19, "volume_Å3_per_atom": 26.85, "magnetic_order": "antiferromagnetic", "kind_of_order_is_decided_in_this_method": true, "net_moment_μB_per_formula_unit": 0.0, "formation_energy_with_spin_orbit_eV_per_atom": -0.472, "band_gap_with_spin_orbit_eV": 0.0, "states_at_fermi_level_with_spin_orbit_per_eV_per_atom": 0.21, "dimensions_of_bonding": 2, "is_polar": true, "nearest_neighbours_Å": {"Mo–Te": 2.73, "Nb–Te": 2.78}, "neighbours": {"Nb1, Nb2 and Nb3": "6 Te at 2.78 to 2.81 Å [NbTe₆ trigonal prism]", "Mo": "6 Te (2 at 2.73 and 4 at 2.76 Å) [MoTe₆ trigonal prism]", "Te1, Te2, Te7 and Te8": "3 Nb at 2.79 to 2.81 Å", "Te3 and Te4": "2 Mo at 2.76 Å and 1 Nb at 2.81 Å", "Te5 and Te6": "1 Mo at 2.73 Å and 2 Nb at 2.78 to 2.79 Å"}, "shortest_distances_of_other_pairs_Å": {"Nb–Mo": 3.52, "Nb–Nb": 3.64, "Mo–Mo": 3.66}, "lowest_mixture_of_other_formulas": [{"formula": "NbTe2", "space_group": "C2/m", "share_of_atoms": 0.75, "formation_energy_eV_per_atom": -0.547, "structure_is_from": "the Materials Project"}, {"formula": "MoTe2", "space_group": "P6_3/mmc", "share_of_atoms": 0.25, "formation_energy_eV_per_atom": -0.306, "structure_is_from": "the Materials Project"}], "energy_above_that_mixture_meV_per_atom": 10}, "notes_on_the_results": {"notes": ["The states at the Fermi level are averaged over about 0.1 eV. Its bands overlap so little that this average may be what gives it most of them, so they and the Sommerfeld coefficient are only rough.", "Through its 6 Te, Nb1 shares edges with 2 Nb and 4 Mo. Through their 6 Te, Nb2 and Nb3 each share edges with 6 Nb. Through its 6 Te, Mo shares edges with 4 Nb and 2 Mo.", "The strongest bonds, judged by their lengths, form layers, and the shortest contact between those is Te–Te at 3.86 Å.", "The relaxed crystal is itself among the listed phases, one built by analogy with a form of Nb₃MoSe₈.", "It has no gap, as the valence and conduction bands overlap, by at least 0.12 eV.", "With spin–orbit coupling it has no gap, as the valence and conduction bands overlap by at least 0.12 eV. Without it there is none, as they overlap by at least 0.12 eV. The two overlaps come from different k-points, so a change in them needn't all be the coupling's."]}, "run_times": {"relaxation_and_ground_state": ["The learned potential PET-MAD, first guess at the structure, which DFT may not use (12 atoms): 13 s on 4 vCPUs (AMD EPYC).", "r²SCAN+rVV10 single point (12 atoms, 30 k-points, spin-polarised): 38 s on 4 vCPUs (AMD EPYC).", "r²SCAN+rVV10 single point, 25 runs (light settings): from 8 s (12 atoms, 100 k-points) to 2.1 min (24 atoms, 60 k-points, spin-polarised) on 16 vCPUs (AMD EPYC), summing to 16 min.", "r²SCAN+rVV10 relaxation, 6 runs (spin-polarised): from 72 s (12 atoms, 288 k-points, 5 steps) to 2.5 min (24 atoms, 144 k-points, 4 steps) on 16 vCPUs (AMD EPYC), summing to 9.8 min.", "r²SCAN+rVV10 single point, 4 runs (24 atoms, 60 k-points, spin-polarised, light settings): 3.4 to 7.1 min each on 16 vCPUs (AMD EPYC), summing to 20 min.", "r²SCAN+rVV10 single point with band energies, 3 runs (24 atoms, 144 k-points, spin-polarised): from 75 s (bands at 15 k-points) to 2.8 min (bands at 122 k-points) on 16 vCPUs (AMD EPYC), summing to 5.9 min.", "r²SCAN+rVV10 single point with density of states (24 atoms, 30 k-points, 240-point k-mesh for the density of states, spin-polarised): 3.3 min on 16 vCPUs (AMD EPYC).", "r²SCAN+rVV10+SOC single point with density of states (24 atoms, 30 k-points, 240-point k-mesh for the density of states): 3.2 min on 16 vCPUs (AMD EPYC).", "r²SCAN+rVV10+SOC single point with band energies (24 atoms, 30 k-points, bands at 14 k-points): 1.9 min on 16 vCPUs (AMD EPYC).", "Together these used 16 vCPU-hours."]}}